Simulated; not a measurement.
{"property": "binding of a point defect to a dislocation", "host": "Si", "host_structure": "diamond-cubic", "dislocation": "90° Shockley partial", "burgers_vector": "1/6⟨112⟩, 2.22 Å long", "line": "⟨110⟩", "glide_plane": "{111}", "form": "glide set, with the double-period reconstruction", "defect": "Tl in place of Si", "series": ["Substitutes for Si, and its vacancy, at the 90° Shockley partial (double period) in Si, by defect", "Tl in place of Si at the dislocations of Si, by dislocation", "Substitutional Tl at the 90° Shockley partial (double period) in diamond-cubic elements, by host"], "definition": "The defect's energy in the perfect crystal less that at its best place found at the core, each over the same cell without it, so that a positive value means attraction. The defect is defined by the atoms added and removed, and may take any shape. The main value has the Fermi level at the middle of each method's own gap, and on each side the charge that HSE06 makes stable there, among those found. The cores' own bands keep their filling.", "cell": "A periodic cell of 576 atoms, 15.4 Å long along the line, has two straight dislocations of opposite sign, joined by a ribbon of intrinsic stacking fault. Each lies 19 Å from the nearest other, and the cell was strained to cancel its mean stress, except along the line. One dislocation takes the defect.", "method": "Plane-wave PAW DFT in our DFT code, at 0 K, with no vibrations or spin–orbit coupling. Every run has a cutoff of 330 eV (the middle of its fade, and below the program's default for many elements) and Gaussian smearing of 0.01 eV. r²SCAN relaxed the structures, at its own lattice. The values in HSE06 and a dielectric-dependent r²SCAN hybrid (8.5% exact exchange, which is 1/ε∞ in r²SCAN) are single points on those. Each supercell's energy follows our DFT code's search for lower electronic states, magnetic ones included. The reference is a perfect supercell of 576 atoms with the same length along the line. Forces are under 0.02 eV/Å, at the k-point (¼, ¼, ¼). Charged cells have Kumagai and Oba's correction, with r²SCAN's static permittivity (a mean of 11.7), and the two cells are aligned by the potential at the atoms farthest from the cores. A charge counts only where our own test finds its carriers bound to the defect, and not spread through the cell or along a core. A carrier that only a hybrid's own relaxation would trap is missed.", "search": "At the core the learned potential PET-MAD made 79 relaxations, from unlike sites and from random leaps. At each charge of the main search another learned potential relaxed 59 starts. DFT relaxed 17 structures: the lowest of those and some sites picked for their strain or bonding, and at other charges its own lowest and some with a bond opened. The perfect crystal was searched likewise, with 5 in DFT.", "known_errors": "This kind of calculation missed its small check against measurements. In Si, r²SCAN binds neutral O 44% and neutral B 90% more strongly than measured, and neutral Au 53% more weakly, though measurements average over sites. A weaker check of sites, mostly against images of nitride alloys, passed with 9 of 10: in eight cases in GaN, AlN and diamond (four from one experiment) r²SCAN puts the solute on the observed side of the core, as its size alone would, and in GaN it picks the dislocation that gathers more Al, but not the one that gathers more Mg. Binding energies in other hosts, and the charge levels, are unchecked. In 15 repeats, a cell with 1.8 times the atoms changed r²SCAN's binding by 0.025 eV (3%) on average, and by up to 0.08 eV (20%) for a charged dopant in GaAs. In 5, a longer line changed it by 0.016 eV (1%) on average. In 29 random cases, two searches from different seeds, one twice as wide and neither with exchanges of atoms, gave main values within 0.05 eV in 25. For a vacancy and an interstitial in SiC they differed by 0.6 and 0.7 eV (19 and 66%). In 6 cases the energy at some charge differed by over 0.1 eV, so the other charges and the levels are less sure. On 67 bindings in 14 semiconductors, r²SCAN in VASP differed by 0.024 eV (2%) on average, and at most by 0.18 eV (43%), for Cu in InP. That leaves out five in which VASP ended in another spin state, and those in which it gave no value. In 58 tests of r²SCAN, PBEsol and RPBE on small cells, these settings gave forces within 0.5% of those at 600 eV with the default cores.", "charge": {"at_the_core": -1, "in_the_perfect_crystal": -1}, "binding_energy_eV": {"r²SCAN": 0.77, "HSE06": 0.79, "dielectric-dependent r²SCAN hybrid": 0.79}, "agreement": "All find attraction. They span 0.02 eV, or 3% of their mean size.", "by_charge": {"+3": {"r²SCAN at the core": "leaves holes in a band", "r²SCAN in the perfect crystal": "leaves holes in a band"}, "+1": {"r²SCAN at the core": "4 Si at 2.57–2.64 Å, 0.0 μB, but not stable while the clean core is neutral, so the core itself may hold these carriers", "r²SCAN in the perfect crystal": "4 Si at 2.52–2.60 Å, 0.0 μB"}, "0": {"r²SCAN at the core": "4 Si at 2.57–2.64 Å, 1.0 μB", "r²SCAN in the perfect crystal": "4 Si at 2.53–2.59 Å, 1.0 μB", "binding_eV": {"r²SCAN": 0.74, "HSE06": 0.8}}, "−1": {"r²SCAN at the core": "4 Si at 2.57–2.61 Å, 0.0 μB", "r²SCAN in the perfect crystal": "4 Si at 2.53 Å, 0.0 μB", "binding_eV": {"r²SCAN": 0.77, "HSE06": 0.79}}}, "charge_levels": {"about": "Transitions between the charges that count, in eV above the perfect crystal's valence edge, so with no shallow, hydrogen-like ones. HSE06 has only the charges that r²SCAN makes stable in or near its gap, at the core or in the crystal. The core's are given only within the window in which the clean core stays neutral, as judged by the clean array's bands and by opening a bond to trap two carriers.", "r²SCAN": {"crystal's_gap": 0.77, "in_the_perfect_crystal": {"0/−1": 0.11}, "window": [0.07, 0.59], "at_the_core": "none found", "binding_eV_with_the_Fermi_level_at_the_window's_ends": [0.74, 0.77]}, "HSE06": {"crystal's_gap": 1.15, "in_the_perfect_crystal": {"0/−1": 0.2}, "window": [0.09, 0.97], "at_the_core": {"0/−1": 0.21}, "binding_eV_with_the_Fermi_level_at_the_window's_ends": [0.8, 0.79]}}, "by_place": {"about": "r²SCAN's binding at each unlike place that it relaxed, with the charge −1 there and in the perfect crystal.", "columns": ["x from the core's middle (Å)", "y", "the clean site's volume (% over the crystal's)", "nearest atoms", "binding (eV)"], "rows": [[2.2, 3.5, 6.6, "4 Si at 2.57–2.61 Å", 0.77], [-1.2, 3.5, 4.6, "4 Si at 2.56–2.60 Å", 0.68], [0.1, 2.8, 6.6, "4 Si at 2.56–2.59 Å", 0.62], [0.6, -0.4, 0.0, "4 Si at 2.51–2.66 Å", 0.39], [-11.0, -8.9, 0.1, "4 Si at 2.53 Å", 0.02, "between the dislocations"], [-2.2, -3.6, -5.9, "4 Si at 2.48–2.53 Å", -0.52]]}, "structures_in_r²SCAN": {"about": "Of the main states. Atoms are given in Å from the guest, with z along the line, and at the core y normal to {111}. The crystal's nearest neighbours are 2.36 Å apart. A Löwdin charge depends on its basis, and suits only a comparison of the two places.", "clean_core": {"period_ang": 7.7, "in_7.70_ang_of_line": {"rings_of_3_4_5_or_7_atoms": {"5": 4, "7": 8}, "atoms_without_their_four_usual_neighbours": {}}, "shortest_and_longest_bonds_ang": {"Si–Si": [2.31, 2.46]}, "least_and_greatest_bond_angle_deg": [94, 134]}, "at_the_core": {"ang_from_the_core's_middle": 4.1, "side": "away from the extra half-plane (stretched)", "clean_site's_Voronoi_volume_percent_over_the_crystal's": 6.6, "clean_site's_neighbours": {"Si": 4}, "electron's_potential_energy_at_the_clean_site_over_the_far_atoms'_eV": -0.35, "nearest_atoms": "4 Si at 2.57–2.61 Å", "ang_off_its_site": 0.07, "host_atoms_that_moved_over_0.3_bonds": 0, "Lowdin_charge_e": -0.21, "moment_added_to_the_cell_muB": 0.0, "charge_correction_eV": 0.06, "atoms": ["Tl 0.00 0.00 0.00", "Si 1.41 -0.69 2.04", "Si 1.44 -0.69 -2.02", "Si -2.48 -0.76 0.12", "Si 0.04 2.61 0.00", "Si 0.21 0.16 -3.85", "Si 1.62 -3.02 1.79", "Si -3.39 0.08 -1.88", "Si 0.21 0.15 3.89", "Si 0.68 -3.92 -0.25", "Si -3.41 0.07 2.08", "Si -1.07 3.35 -1.92", "Si -1.07 3.34 1.94", "Si 2.29 3.35 0.00", "Si 3.57 0.18 1.95", "Si 3.59 0.20 -1.94", "Si 1.87 -3.01 -2.05"]}, "in_the_perfect_crystal": {"nearest_atoms": "4 Si at 2.53 Å", "ang_off_its_site": 0.0, "host_atoms_that_moved_over_0.3_bonds": 0, "Lowdin_charge_e": -0.22, "moment_added_to_the_cell_muB": 0.0, "charge_correction_eV": 0.06, "atoms": ["Tl 0.00 0.00 0.00", "Si 1.20 -0.85 2.06", "Si 1.20 -0.85 -2.06", "Si -2.39 -0.84 0.00", "Si 0.00 2.53 0.00", "Si 0.02 -0.01 3.88", "Si 0.02 -0.01 -3.88", "Si -2.26 -3.17 0.00", "Si -3.38 -0.01 1.93", "Si -3.38 -0.01 -1.94", "Si -1.11 3.19 1.93", "Si 2.24 3.19 0.00", "Si -1.11 3.19 -1.93", "Si 1.14 -3.17 1.96", "Si 1.14 -3.17 -1.96", "Si 3.37 -0.01 1.96", "Si 3.37 -0.01 -1.96"]}}, "run_times": ["r²SCAN relaxation of the host alone in the dipole's cell, with a search for lower electronic states, in our DFT code (576 atoms): 339 s on 32 vCPUs (AMD EPYC).", "a search of a defect's sites and shapes, with the learned potential PET-MAD, 2 runs (576 atoms): 179 to 245 s each on 16 vCPUs (AMD EPYC, Intel Xeon).", "r²SCAN relaxation of the defect in the dipole's cell, with a search for lower electronic states, in our DFT code, 17 runs (576 atoms): 26 to 71 s each on one H100.", "relaxations with a learned potential, and not DFT, 8 runs (576 atoms): 3 to 16 s each on one shared H100.", "HSE06 single point of the defect in the dipole's cell, with a search for lower electronic states, in our DFT code, 3 runs (576 atoms): 46 to 69 s each on one H100.", "HSE06 single point of the host alone in the dipole's cell, with a search for lower electronic states, in our DFT code (576 atoms): 44 s on one H200.", "r²SCAN relaxation of carriers that the clean core traps, in the dipole's cell, with a search for lower electronic states, in our DFT code, 2 runs (576 atoms): 328 to 339 s each on 32 vCPUs (AMD EPYC).", "dielectric-dependent r²SCAN hybrid single point of the defect in the dipole's cell, with a search for lower electronic states, in our DFT code (576 atoms): 61 s on one H100.", "dielectric-dependent r²SCAN hybrid single point of the host alone in the dipole's cell, with a search for lower electronic states, in our DFT code (576 atoms): 54 s on one H200.", "r²SCAN relaxation of the host alone in the perfect supercell, with a search for lower electronic states, in our DFT code (576 atoms): 321 s on 32 vCPUs (AMD EPYC).", "r²SCAN relaxation of the defect in the perfect supercell, with a search for lower electronic states, in our DFT code, 5 runs (576 atoms): 27 to 58 s each on one H100.", "HSE06 single point of the defect in the perfect supercell, with a search for lower electronic states, in our DFT code, 3 runs (576 atoms): 47 to 176 s each on one H100.", "HSE06 single point of the host alone in the perfect supercell, with a search for lower electronic states, in our DFT code (576 atoms): 47 s on one H100.", "dielectric-dependent r²SCAN hybrid single point of the defect in the perfect supercell, with a search for lower electronic states, in our DFT code (576 atoms): 61 s on one H100.", "dielectric-dependent r²SCAN hybrid single point of the host alone in the perfect supercell, with a search for lower electronic states, in our DFT code (576 atoms): 56 s on one H200."]}